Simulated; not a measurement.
{"formula": "Fe3Co4Ge2", "space_group": "P-3m1", "property": "plasma frequency and Fermi velocity", "method": {"name": "r²SCAN", "program": "The DFT code and BoltzTraP2 26.3.1", "known_error": "In our tests on 28 metals, its plasma frequencies missed the measured ones by 13% in the median and were mostly too high, most of all in the magnets Fe and FeSn, at 1.7 and 2.6 times the measured."}, "notes": ["BoltzTraP2 interpolated the bands from 1700 irreducible k-points. The sums over the Fermi surface are at 300 K, without spin–orbit coupling. The plasma frequency is Drude's, unscreened. All electrons are taken to have one mean free path λ, which isn't calculated. Correlations that make electrons heavier are left out.", "These are the figures of the magnetic order that is given, and can change much with that order.", "The remaining notes are on the crystal's structure and ground state.", "r²SCAN puts the magnetic metals Cr, Fe and Co too low in energy beside many of their compounds, so one that has been made can seem unstable, most of all where that element is among its competing phases.", "r²SCAN can give a metal moments that are too large, or that the real one lacks, and can choose the wrong order."], "values": {"plasma_frequency_eV": 5.52, "rms_fermi_velocity_1e5_m_per_s": 4.64, "resistivity_times_mean_free_path_1e-16_ohm_m2": 11.9, "lowest_plasma_frequency_eV": 5.02, "highest_plasma_frequency_eV": 5.76, "resistivity_times_mean_free_path_along_best_axis_1e-16_ohm_m2": 10.8, "resistivity_times_mean_free_path_along_worst_axis_1e-16_ohm_m2": 14.8, "spin_polarisation_of_current_percent": 89}, "structure": {"cell": {"a": 4.019, "c": 7.465}, "sites": [["Fe", "1a", 0, 0, 0], ["Fe", "2d", "1/3", "2/3", 0.4375], ["Co", "2c", 0, 0, 0.3322], ["Co", "2d", "1/3", "2/3", 0.1077], ["Ge", "2d", "1/3", "2/3", 0.7775]], "relaxed_in": "r²SCAN", "starting_structure": "a calculated one from the Alexandria database"}, "ground_state": {"method": "r²SCAN", "program": "dft", "energy_above_hull_meV_per_atom": 33, "magnetic_order": "ferromagnetic"}, "notes_on_the_results": {"notes": ["The plasma frequency is 5.76 eV in the ab plane and 5.02 along c, with a root mean square of 5.52.", "The resistivity times λ is 10.8 × 10⁻¹⁶ Ω m² in the ab plane and 14.8 along c, with a harmonic mean of 11.9.", "The mean plasma frequency is 5.36 eV for the majority spin and 1.32 eV for the minority spin, which add in squares. In these sums the two spins have 0.16 and 0.47 states per eV and atom, with root-mean-square velocities of 9.03 and 1.28 × 10⁵ m/s. With one relaxation time, the current's spin polarisation is 89%, in favour of the majority spin."]}, "run_times": {"this_property": ["r²SCAN single point with band energies, 11 runs (9 atoms, 1,029 k-points, spin-polarised): from 35 s (bands at 101 k-points) to 75 s (bands at 425 k-points) on 16 vCPUs, summing to 8.8 min.", "BoltzTraP2, band interpolation and Boltzmann transport, 4 runs (9 atoms, 11 bands): from 19 s (234 irreducible k-points) to 31 s (1,700 irreducible k-points) on 4 vCPUs (AMD EPYC), summing to 97 s.", "Together these used 2.4 vCPU-hours."]}}